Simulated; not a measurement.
{"formula": "BaBi3Sb", "space_group": "P-1", "property": "plasma frequency and Fermi velocity", "method": {"name": "r²SCAN+rVV10", "program": "The DFT code and BoltzTraP2 26.3.1", "known_error": "In our tests on 28 metals, its plasma frequencies missed the measured ones by 13% in the median and were mostly too high, most of all in the magnets Fe and FeSn, at 1.7 and 2.6 times the measured."}, "notes": ["BoltzTraP2 interpolated the bands from 2404 irreducible k-points. The sums over the Fermi surface are at 300 K, without spin–orbit coupling. The plasma frequency is Drude's, unscreened. All electrons are taken to have one mean free path λ, which isn't calculated. Correlations that make electrons heavier are left out."], "caution": "The crystal's structure or ground state is in some doubt; see the notes after the results.", "structure": {"cell": {"a": 6.499, "b": 6.554, "c": 8.763, "alpha": 76.51, "beta": 75.33, "gamma": 81.2}, "sites": [["Ba", "2i", 0.2449, 0.235, 0.1793], ["Bi", "2i", 0.0376, 0.3065, 0.653], ["Bi", "2i", 0.3254, 0.841, 0.5548], ["Bi", "2i", 0.4558, 0.3713, 0.7396], ["Sb", "2i", 0.1798, 0.8363, -0.0035]], "relaxed_in": "r²SCAN+rVV10", "starting_structure": "a calculated one from the Alexandria database"}, "values": {"plasma_frequency_eV": 2.58, "rms_fermi_velocity_1e5_m_per_s": 4.9, "resistivity_times_mean_free_path_1e-16_ohm_m2": 39.1, "lowest_plasma_frequency_eV": 1.98, "highest_plasma_frequency_eV": 3.24, "resistivity_times_mean_free_path_along_best_axis_1e-16_ohm_m2": 26.3, "resistivity_times_mean_free_path_along_worst_axis_1e-16_ohm_m2": 61.8}, "ground_state": {"method": "r²SCAN+rVV10", "program": "dft", "energy_above_hull_meV_per_atom": 97, "magnetic_order": "none"}, "notes_on_the_results": {"notes": ["The plasma frequency is 3.24 eV at 38° from the normal to the ab plane, 2.35 at 8° from the normal to the bc plane and 1.98 at 35° from b, with a root mean square of 2.58.", "The resistivity times λ is 26.3 × 10⁻¹⁶ Ω m² at 38° from the normal to the ab plane, 44.4 at 5° from the normal to the bc plane and 61.8 at 34° from b, with a harmonic mean of 39.1.", "The remaining notes are on the crystal's structure and ground state.", "Started from a learned potential's guess instead, DFT relaxes the crystal into another form, with space group P-1 and 35.89 Å³ per atom, which is 16 meV per atom lower, and which the energy above the hull doesn't count."]}, "run_times": {"this_property": ["r²SCAN+rVV10 single point with band energies, 8 runs (10 atoms, 144 k-points): from 26 s (bands at 123 k-points) to 1.8 min (bands at 1,202 k-points) on 16 vCPUs, summing to 6.7 min.", "BoltzTraP2, band interpolation and Boltzmann transport, 4 runs (10 atoms, 5 bands): from 3 s (123 irreducible k-points) to 28 s (2,404 irreducible k-points) on 4 vCPUs (AMD EPYC), summing to 39 s.", "Together these used 1.8 vCPU-hours."]}}